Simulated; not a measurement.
{"formula": "Cs2KCo(CN)6", "space_group": "P2_1/c", "property": "refractive index and optical absorption", "method": {"name": "r²SCAN by independent particles, moved to HSE06's gap, without excitons, local fields, phonons or spin–orbit coupling", "program": "dft"}, "notes": ["The onsets share the error of HSE06's gap. In our tests on eight compounds of Cr, Fe, Co or Ni without moments, HSE06's gap was always wider than the measured one, by 0.5 to 2.3 eV, about as much as it lay above plain r²SCAN's.", "Coordinates of k are in the reciprocal axes of the conventional cell.", "The remaining notes are on the crystal's structure and ground state.", "The gap in r²SCAN is typically 20 to 30% too narrow, by our tests.", "r²SCAN puts the magnetic metals Cr, Fe and Co too low in energy beside many of their compounds, so this crystal's energy above the hull may be too high."], "caution": "Some of these results are doubtful; see the notes after them.", "structure": {"cell": {"a": 7.655, "b": 8.116, "c": 13.365, "beta": 124.32}, "sites": [["Cs", "4e", 0.2251, 0.0698, 0.7482], ["K", "2a", 0, 0, 0], ["Co", "2d", 0.5, 0, 0.5], ["C", "4e", 0.2693, 0.1263, 0.4686], ["C", "4e", 0.3362, 0.6918, 0.9597], ["C", "4e", 0.4099, 0.0225, 0.3382], ["N", "4e", 0.1236, 0.2035, 0.4469], ["N", "4e", 0.2325, 0.6903, 0.4335], ["N", "4e", 0.355, 0.0398, 0.2381]], "relaxed_in": "r²SCAN", "starting_structure": "a calculated one from the Materials Project"}, "values": {"refractive_index_at_long_wavelengths": 1.57, "electronic_permittivity": 2.47, "refractive_index_at_589_nm": 1.59, "birefringence_at_long_wavelengths": 0.006, "birefringence_at_589_nm": 0.006, "abbe_number": 53, "onset_of_direct_absorption_at_1_per_μm_eV": 6.98, "onset_above_band_gap_eV": 0.06, "onset_of_direct_absorption_at_10_per_μm_eV": 7.78, "direct_absorption_at_589_nm_per_μm": 0, "efficiency_of_an_ideal_solar_cell_0.5_μm_thick_by_direct_absorption_percent": 0.0}, "ground_state": {"method": "r²SCAN", "program": "dft", "energy_above_hull_meV_per_atom": 25, "magnetic_order": "none"}, "notes_on_the_results": {"notes": ["The shift to HSE06's gap, of 2.03 eV, is probably set by d or f levels. It would then be false for the other transitions, and this spectrum far from the real one.", "Every transition is moved up by 2.03 eV, which makes the least direct gap 6.92 eV, as in HSE06. That is also its band gap.", "The transition across r²SCAN's least direct gap, at the zone-boundary point k = (0.5, 0.5, −0.5), is forbidden or nearly so: its Kane energy 2|p|²/m is under 0.01 eV. The first transition at that point whose mean Kane energy is 1 eV or more lies 0.86 eV higher.", "The polarisations' onsets lie close together: their spread, from where one reaches 1 per μm to where all do, is 0.03 eV.", "Up to 14 eV, the mean ε₂, smoothed, has 6 peaks, of which the lowest in energy and the most prominent are 4.9 at 7.9 eV, 6.0 at 9.2 eV, 4.0 at 10.7 eV and 2.9 at 13.1 eV.", "If this gap lies between the filled and the empty d levels of Co, HSE06 may overstate it, since in pyrite it sets such levels over 1 eV farther apart than GW does (Zhang and Jiang, 2021, Front. Chem. 9, 747972). The onsets would then be too high, and the index too low."], "on_the_method": {"known_error": "In our test on pyrite, in which so large a shift was set by d levels, this method put the edge of absorption over 1 eV too high."}}, "run_times": {"this_property": ["HSE06 single point with band energies (32 atoms, 8 k-points, bands at 4 k-points): 37 s on 16 vCPUs (AMD EPYC).", "r²SCAN single point with independent-particle optics, 2 runs (32 atoms, 24 k-points): 19 s (1 k-point for the optics, 85 empty bands) and 8.2 min (139 empty bands) on 16 vCPUs (AMD EPYC).", "Together these used 2.4 vCPU-hours."]}}